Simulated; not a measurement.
{"formula": "Y2Ni5B4", "space_group": "C2/m", "property": "optical response and colour of a metal", "method": {"name": "r²SCAN", "program": "dft", "known_error": "In our tests on 21 metals, its reflectance near 633 nm missed the measured one by 4 percentage points in the median, but by 19 to 28 in copper, TiN and AuAl₂, and in an earlier test by 38 in VN."}, "notes": ["The spectrum is that of independent particles, without local fields or spin–orbit coupling. The free electrons' damping isn't calculated, but taken as 0.1 eV. The transitions between bands are smeared by 0.1 eV, and their lifetimes, which would smooth peaks and dips, are left out.", "A reflectance is a flat surface's at normal incidence, and the colour is that of its mirror reflection in daylight. They and ε are means over polarisations. The film is free-standing and has that mean ε, and the sunlight is AM1.5G. The sphere is far smaller than the wavelength, and a value for a range is a mean over photon energy.", "The lowest plasmon is taken as the first energy at which ε₁ rises through zero with an ε₂ under 2, or under 5 if that zero is sharp. The strongest peak of energy loss can lie far higher. Over 8 eV ε₁ often grazes zero, so the plasmon can be many eV wide, and another zero could have counted. Its energy hasn't been tested against measurement."], "structure": {"cell": {"a": 9.732, "b": 4.973, "c": 6.686, "beta": 126.79}, "sites": [["Y", "4i", 0.2758, 0, 0.848], ["Ni", "2a", 0, 0, 0], ["Ni", "8j", 0.0723, 0.2524, 0.3692], ["B", "4i", 0.222, 0, 0.3432], ["B", "4i", 0.3975, 0, 0.3508]], "relaxed_in": "r²SCAN", "starting_structure": "a calculated one, made by putting other elements into a structure from the Materials Project or the Crystallography Open Database and relaxing it with the learned potential PET-OMat"}, "values": {"unscreened_plasma_energy_of_free_electrons_eV": 3.09, "least_unscreened_plasma_energy_over_polarisations_eV": 2.58, "polarisation_of_plasmon_and_onset": "in the direction in which the crystal conducts best", "lowest_plasmon_eV": 17.44, "interband_onset_eV": null, "reflectance_percent": {"450 nm": 45, "550 nm": 46, "633 nm": 54, "650 nm": 55}, "permittivity_at_633_nm": {"ε1": -3.1, "ε2": 15}, "interband_ε2": {"0.5 eV": 57, "0.75 eV": 40, "1 eV": 31, "1.25 eV": 29, "1.5 eV": 25, "2 eV": 14, "3 eV": 12, "5 eV": 6.9}, "plasmonic_quality_−ε1/ε2_at_633_nm": 0.21, "colour_CIELAB": {"L*": 74, "a*": 5, "b*": 3, "C*": 6}, "sunlight_absorbed_by_an_opaque_piece_percent": 45, "daylight_through_a_10_nm_film_percent": 33, "width_of_hyperbolic_range_eV": 0.0, "absorption_of_a_small_sphere_in_water_um2_per_um3": {"400 to 700 nm": 19, "700 to 1350 nm": 5.6}, "mean_interband_ε2_from_800_to_2500_nm": 34}, "ground_state": {"method": "r²SCAN", "program": "dft", "energy_above_hull_meV_per_atom": 28, "magnetic_order": "none"}, "notes_on_the_results": {"notes": ["The free electrons' plasma energy is 3.09 eV (3.8 at 14° from a, 2.8 along b and 2.6 at 51° from c). The plasmon is given for light polarised in the direction in which the crystal conducts best. That polarisation's ε₁ first rises through zero at 0.95 eV, but with an ε₂ of 26 that is too damped to count as a plasmon. The lowest zero that is sharp, or has little loss, is the plasmon at 17.44 eV.", "For light polarised in the direction in which the crystal conducts best, the ε₂ of the transitions between bands is already over 1 at 0.3 eV, the lowest energy that is looked at, so no onset is given. A clear window, in which it stays under 1 just above the plasmon, is looked for only where the plasmon lies under 5 eV.", "At 633 nm, depending on the polarisation, the reflectance runs from 48 to 58%, a contrast of 10 points.", "The absorption of a small sphere of it in water has no strong, clear peak between 0.5 and 5 eV, but rises to 58 μm² per μm³ by 5 eV. The sphere's plasmon needs ε₁ near −3.5 and a small ε₂.", "From 2.02 eV to 8 eV, the highest that is looked at, ε₁ is negative for one polarisation and positive for another, and that is the widest of several such stretches. But to count as hyperbolic it has to be larger in size than ε₂ in both, and no such range is 0.05 eV wide. Within that stretch it comes nearest at 2.27 eV, where ε is −2.1 + 12i at 61° from c and 2.3 + 13i at 24° from a."]}, "run_times": {"this_property": ["r²SCAN single point with independent-particle optics (11 atoms, 480 k-points, 240-point k-mesh for the optics, 141 bands, k·p interpolation between the k-points): 59 s on 16 vCPUs (AMD EPYC)."]}}